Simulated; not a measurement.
{"material": "amorphous Si₈₉Na₁₁ oxide", "family": "silicate glasses and oxynitrides", "design": {"base": "Si", "second": "Na", "second_percent": 11, "third": null, "third_percent": 0, "fourth": null, "fourth_percent": 0, "nitrogen": 0}, "nominal_atomic_percent": {"Na": 3.88, "O": 64.73, "Si": 31.39}, "method": "One cell of this glass, which learned potentials quenched from the melt and DFT then relaxed. One cell's values scatter about the glass's. Springs kept the hot anions from pairing. So fast a quench leaves more disorder than a real glass has, and the composition may really crystallise or unmix. VASP then calculated the cells in r²SCAN+rVV10 at one k-point, without spin. A cell counts as relaxed if no force is over 0.15 eV/Å. A learned potential proposes how the ions follow a strain or a field, and directions in which it slides are pinned. That can leave one cell's modulus a fifth too high. The moduli are Voigt's averages, an upper bound. Neighbours are counted within 1.32 times the cation's usual distance to its three nearest anions, and their means are over the cations. The mean bond length averages each kind of bond's median. The formation energy is from the elements' crystals and molecules, whose runs had their own cutoff and k-meshes, with no correction. The electrons' responses are plain r²SCAN's. The spectrum is of independent electrons on a finer mesh, with the empty bands raised by HSE06's shift. Tauc's line is fitted where α is 30,000 to 200,000 per cm, and no gap is given where it ends well below the cells' lowest transitions. The index is at 633 nm, from ε∞ in a finite field, with that spectrum's dispersion.", "check_against_measurements": {"summary": "Against measurements on dense films and bulk glasses of oxides and oxynitrides, this method's mean error, and its root-mean-square error in a change, were: density 1% low and 5% (45 cases); Young's modulus 18% low and 21% (29 cases); index 1% high and 3% (34 cases); dielectric constant κ 3% low and 37% (76 cases); Tauc gap 13% low and 23% (31 cases, and 1 with no value). Over amorphous materials of all sorts, they were 1% high and 2% for 50 bond lengths, and 1% high and 13% for 53 coordination numbers. No formation energy or thermal conductivity was compared.", "properties": {"density": {"bar": "met", "least_change_taken_as_resolved": "12%"}, "Young's modulus": {"bar": "missed, with an error in a change of 21% (23% among films), against a bar of 11% and 64% for predicting no change", "least_change_taken_as_resolved": "26%"}, "refractive index": {"bar": "missed, with an error in a change of 4.1% among films, against a bar of 3.5% and 19% for predicting no change", "least_change_taken_as_resolved": "7%"}, "dielectric constant κ": {"bar": "missed, with an error in a change of 37% (45% among films), against a bar of 15% and 90% for predicting no change", "least_change_taken_as_resolved": "45%"}, "Tauc gap": {"bar": "missed, with an error in a change of 23%, against a bar of 9% and 39% for predicting no change", "least_change_taken_as_resolved": "26%"}, "mean bond length": {"bar": "missed, with an error in a change of 2.7% among films, against a bar of 2% and 22% for predicting no change", "least_change_taken_as_resolved": "4%"}, "mean coordination number": {"bar": "missed, with an error in a change of 13% (15% among films), against a bar of 10% and 69% for predicting no change", "least_change_taken_as_resolved": "17%"}}}, "atoms_in_the_cell": {"Na": 4, "O": 66, "Si": 32}, "density_g_per_cm3": 2.132, "youngs_modulus_gpa": 57.52, "mean_coordination": 4.028, "mean_bond_length_angstrom": 1.706, "formation_energy_ev_per_atom": -2.92, "static_dielectric_constant": 4.1, "refractive_index": 1.444, "tauc_gap_ev": 7.194, "bulk_modulus_gpa": 37.156, "shear_modulus_gpa": 23.157, "electronic_dielectric_constant": 2.063, "hse06_gap_between_levels_at_gamma_ev": 5.193, "failures": [], "structure_from_the_learned_potential": {"cubic_cell_side_angstrom": 11.682, "positions_angstrom": {"Na": [[2.746, 7.941, 0.58], [4.849, 5.605, 5.775], [4.438, 9.636, 2.398], [1.995, 11.294, 2.08]], "O": [[5.786, 10.399, 7.073], [5.789, 0.331, 10.598], [9.691, 9.842, 5.306], [9.477, 4.492, 6.578], [3.383, 4.306, 10.554], [6.112, 4.966, 9.896], [2.112, 3.315, 8.46], [11.294, 5.245, 11.285], [0.83, 1.124, 8.071], [5.173, 4.842, 0.859], [1.329, 6.949, 4.004], [6.784, 4.438, 7.386], [9.578, 8.462, 8.633], [4.203, 0.408, 8.374], [8.574, 3.286, 8.761], [11.452, 9.934, 1.47], [10.358, 3.059, 0.602], [7.107, 8.157, 7.852], [9.062, 7.448, 6.249], [0.476, 7.565, 0.462], [5.58, 2.534, 8.908], [0.487, 8.007, 8.815], [10.438, 0.534, 1.082], [0.494, 9.332, 4.691], [5.648, 1.79, 1.131], [4.781, 7.85, 1.003], [7.327, 3.706, 0.132], [7.147, 8.942, 5.354], [9.934, 1.057, 8.19], [7.015, 6.466, 0.168], [2.137, 9.023, 2.455], [10.933, 11.428, 3.575], [3.234, 9.979, 7.143], [3.07, 8.682, 4.818], [6.258, 6.343, 2.696], [2.018, 5.537, 0.676], [6.643, 3.655, 2.675], [9.079, 1.46, 10.665], [1.201, 3.187, 11.478], [7.142, 8.602, 1.738], [1.988, 0.122, 4.233], [8.967, 10.306, 2.256], [3.55, 2.273, 3.928], [0.037, 5.95, 7.22], [11.259, 5.095, 4.787], [3.088, 3.309, 1.552], [3.829, 1.627, 10.81], [9.666, 8.052, 1.085], [10.939, 3.055, 9.715], [8.238, 1.774, 1.558], [11.302, 10.475, 8.477], [4.332, 4.712, 3.445], [4.872, 7.984, 6.511], [1.779, 4.328, 3.655], [2.018, 5.889, 8.988], [8.919, 8.001, 3.616], [4.278, 4.721, 8.091], [2.292, 7.454, 6.981], [11.592, 5.611, 2.243], [4.026, 11.361, 1.086], [8.591, 6.017, 8.445], [4.214, 0.379, 5.718], [11.324, 11.591, 6.133], [2.333, 2.105, 6.132], [10.859, 9.296, 10.711], [0.117, 3.351, 6.756]], "Si": [[11.245, 0.201, 7.707], [6.93, 2.699, 1.378], [8.596, 7.507, 7.814], [10.414, 11.007, 2.126], [1.353, 2.46, 7.325], [1.174, 6.826, 7.97], [6.235, 8.899, 6.702], [9.619, 2.177, 9.314], [11.133, 10.544, 4.923], [6.422, 5.012, 11.469], [8.394, 4.55, 7.773], [10.98, 9.056, 9.133], [2.932, 1.122, 4.95], [11.023, 8.713, 0.507], [6.203, 7.341, 1.333], [1.716, 8.559, 3.884], [4.859, 1.232, 9.59], [11.077, 4.727, 6.339], [8.662, 8.713, 2.18], [5.607, 4.893, 2.453], [4.775, 0.736, 0.23], [4.348, 11.185, 7.056], [0.674, 5.524, 3.682], [11.366, 3.624, 11.165], [2.926, 4.557, 9.026], [9.483, 1.706, 0.544], [3.316, 8.555, 6.387], [5.714, 4.1, 8.6], [8.728, 8.572, 5.112], [0.454, 5.982, 0.774], [3.136, 3.601, 3.155], [2.521, 4.029, 0.225]]}}, "structure_relaxed_by_dft": {"cubic_cell_side_angstrom": 11.682, "positions_angstrom": {"Na": [[2.74, 7.99, 0.553], [4.897, 5.633, 5.789], [4.433, 9.621, 2.391], [2.01, 11.286, 2.085]], "O": [[5.775, 10.4, 7.085], [5.779, 0.347, 10.577], [9.707, 9.826, 5.318], [9.479, 4.495, 6.593], [3.404, 4.305, 10.545], [6.111, 4.98, 9.889], [2.136, 3.313, 8.448], [11.301, 5.254, 11.271], [0.835, 1.126, 8.082], [5.172, 4.838, 0.854], [1.315, 6.954, 3.993], [6.782, 4.455, 7.384], [9.578, 8.469, 8.638], [4.181, 0.416, 8.367], [8.552, 3.283, 8.769], [11.449, 9.923, 1.492], [10.377, 3.055, 0.597], [7.104, 8.154, 7.865], [9.053, 7.43, 6.262], [0.486, 7.567, 0.476], [5.55, 2.553, 8.895], [0.488, 8.017, 8.811], [10.44, 0.526, 1.085], [0.502, 9.33, 4.69], [5.645, 1.786, 1.122], [4.773, 7.849, 1.0], [7.323, 3.7, 0.115], [7.156, 8.949, 5.371], [9.936, 1.068, 8.18], [7.017, 6.466, 0.177], [2.145, 9.028, 2.447], [10.925, 11.433, 3.586], [3.225, 9.969, 7.143], [3.074, 8.666, 4.815], [6.247, 6.343, 2.699], [2.031, 5.54, 0.666], [6.645, 3.653, 2.659], [9.087, 1.459, 10.665], [1.211, 3.198, 11.455], [7.14, 8.598, 1.749], [1.969, 0.105, 4.238], [8.97, 10.295, 2.265], [3.529, 2.259, 3.919], [0.036, 5.953, 7.218], [11.261, 5.093, 4.787], [3.088, 3.309, 1.547], [3.813, 1.631, 10.809], [9.669, 8.041, 1.099], [10.931, 3.07, 9.701], [8.244, 1.776, 1.551], [11.298, 10.486, 8.497], [4.336, 4.696, 3.446], [4.876, 7.982, 6.508], [1.783, 4.334, 3.654], [2.004, 5.887, 9.0], [8.916, 7.989, 3.629], [4.275, 4.752, 8.08], [2.296, 7.438, 6.98], [11.596, 5.596, 2.231], [4.027, 11.341, 1.061], [8.595, 6.014, 8.471], [4.199, 0.368, 5.712], [11.331, 11.584, 6.143], [2.328, 2.096, 6.129], [10.866, 9.29, 10.725], [0.123, 3.353, 6.758]], "Si": [[11.246, 0.204, 7.715], [6.931, 2.693, 1.364], [8.596, 7.503, 7.832], [10.415, 11.005, 2.136], [1.354, 2.459, 7.328], [1.169, 6.826, 7.975], [6.237, 8.901, 6.715], [9.612, 2.181, 9.309], [11.142, 10.544, 4.93], [6.424, 5.016, 11.461], [8.393, 4.553, 7.783], [10.979, 9.061, 9.142], [2.918, 1.112, 4.947], [11.024, 8.706, 0.52], [6.198, 7.343, 1.336], [1.72, 8.558, 3.876], [4.838, 1.247, 9.577], [11.075, 4.728, 6.34], [8.66, 8.702, 2.192], [5.605, 4.888, 2.45], [4.773, 0.734, 0.217], [4.335, 11.181, 7.057], [0.668, 5.522, 3.676], [11.371, 3.631, 11.15], [2.929, 4.566, 9.022], [9.495, 1.704, 0.543], [3.315, 8.542, 6.386], [5.705, 4.121, 8.591], [8.734, 8.562, 5.128], [0.465, 5.981, 0.767], [3.132, 3.596, 3.153], [2.536, 4.031, 0.213]]}}, "run_times": ["melt and quench on the learned potential PET-MAD-S 1.6 (with VASP's single points, to correct its pressure), 4 runs (99 to 102 atoms): 3,911 to 7,192 s each on 4 vCPUs (AMD EPYC, Intel Xeon).", "r²SCAN+rVV10 relaxation in VASP, 6 runs (99 to 102 atoms): 527 to 1,505 s each on 16 vCPUs (AMD EPYC, Intel Xeon).", "r²SCAN response to a field in VASP, 4 runs (99 to 102 atoms): 1,385 to 2,075 s each on 16 vCPUs (AMD EPYC).", "r²SCAN response to a field in VASP (again, by damped steps, as the Born charges had missed their sum rule), 3 runs (99 to 102 atoms): 953 to 2,280 s each on 16 vCPUs (AMD EPYC, Intel Xeon).", "r²SCAN+rVV10 force constants in VASP, 4 runs (99 to 102 atoms): 1,173 to 1,344 s each on 16 vCPUs (AMD EPYC, Intel Xeon).", "r²SCAN+rVV10 elastic constants in VASP, 6 runs (99 to 102 atoms): 1,652 to 2,419 s each on 16 vCPUs (AMD EPYC, Intel Xeon).", "HSE06 levels in VASP, 4 runs (99 to 102 atoms): 138 to 182 s each on 16 vCPUs (AMD EPYC, Intel Xeon).", "r²SCAN optical spectrum in VASP, 4 runs (99 to 102 atoms): 458 to 611 s each on 16 vCPUs (AMD EPYC, Intel Xeon).", "melt and quench on the learned potential PET-MAD-S 1.6, 2 runs (102 atoms): 3,162 to 3,331 s each on 4 vCPUs (Intel Xeon)."]}